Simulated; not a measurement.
{"formula": "Ti6CuSn2", "space_group": "P-62m", "property": "plasma frequency and Fermi velocity", "method": {"name": "r²SCAN", "program": "The DFT code and BoltzTraP2 26.3.1", "known_error": "In our tests on 28 metals, its plasma frequencies missed the measured ones by 13% in the median and were mostly too high, most of all in the magnets Fe and FeSn, at 1.7 and 2.6 times the measured."}, "notes": ["BoltzTraP2 interpolated the bands from 95 irreducible k-points. The sums over the Fermi surface are at 300 K, without spin–orbit coupling. The plasma frequency is Drude's, unscreened. All electrons are taken to have one mean free path λ, which isn't calculated. Correlations that make electrons heavier are left out.", "These are the figures of the magnetic order that is given, and can change much with that order.", "The remaining notes are on the crystal's structure and ground state.", "r²SCAN can give a metal moments that are too large, or that the real one lacks, and can choose the wrong order."], "caution": "The crystal's structure or ground state is in some doubt; see the notes after the results.", "values": {"plasma_frequency_eV": 1.97, "rms_fermi_velocity_1e5_m_per_s": 2.09, "resistivity_times_mean_free_path_1e-16_ohm_m2": 29.4, "lowest_plasma_frequency_eV": 1.18, "highest_plasma_frequency_eV": 2.98, "resistivity_times_mean_free_path_along_best_axis_1e-16_ohm_m2": 14.0, "resistivity_times_mean_free_path_along_worst_axis_1e-16_ohm_m2": 65.6}, "structure": {"cell": {"a": 7.412, "c": 3.378}, "sites": [["Ti", "3f", 0.3824, 0, 0], ["Ti", "3g", 0.7511, 0, 0.5], ["Cu", "1a", 0, 0, 0], ["Sn", "2d", "1/3", "2/3", 0.5]], "relaxed_in": "r²SCAN", "starting_structure": "a calculated one from the Alexandria database"}, "ground_state": {"method": "r²SCAN", "program": "dft", "energy_above_hull_meV_per_atom": 73, "magnetic_order": "antiferromagnetic"}, "notes_on_the_results": {"notes": ["The plasma frequency is 1.18 eV in the ab plane and 2.98 along c, with a root mean square of 1.97. On their own k-mesh, these sums have 0.61 states per eV and atom at the Fermi level.", "The resistivity times λ is 65.6 × 10⁻¹⁶ Ω m² in the ab plane and 14.0 along c, with a harmonic mean of 29.4.", "The remaining notes are on the crystal's structure and ground state.", "In its magnetic order, a distortion shifts atoms by up to 0.03 Å, which is averaged out in the structure that is given."]}, "run_times": {"this_property": ["r²SCAN single point with band energies, 3 runs (18 atoms, 392 k-points, spin-polarised): from 31 s (bands at 44 k-points) to 2.3 min (bands at 320 k-points) on 16 vCPUs (AMD EPYC), summing to 4.0 min.", "BoltzTraP2, band interpolation and Boltzmann transport, 2 runs (18 atoms, 24 bands): 5 s (44 irreducible k-points) and 6 s (95 irreducible k-points) on 4 vCPUs (AMD EPYC).", "Together these used 65 vCPU-minutes."]}}